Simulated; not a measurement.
{"formula": "SrHg3", "space_group": "P6_3/mmc", "property": "vacancy", "of": {"defect": "Hg vacancy", "charge": 0}, "method": {"name": "r²SCAN supercell, relaxed in a fixed cell", "program": "dft", "known_error": "In 25 pure metals the vacancy's energy was 0.3 eV from the measured one on average and up to 1.1 eV off; no alloy or metallic compound was checked, and of magnetic compounds only two oxides, whose O vacancies were 0.3 and 0.9 eV too high."}, "notes": ["It is in a supercell of 48 atoms that repeats every 10.2 Å.", "Its cell was run without spin, so no moment was looked for.", "In the compound the chemical potential of Hg is at most its element's, and wherever it is lower, the vacancy costs less by as much.", "The values leave out spin–orbit coupling."], "structure": {"cell": {"a": 7.013, "c": 5.124}, "sites": [["Sr", "2c", "1/3", "2/3", 0.25], ["Hg", "6h", 0.8453, 0.6906, 0.25]], "relaxed_in": "r²SCAN", "starting_structure": "a calculated one from the Materials Project"}, "values": {"formation_energy_with_its_atom_put_in_its_element_eV": 0.64, "the_same_with_no_atom_moved_eV": 0.7, "element_as": "solid Hg (space group R-3m)", "change_of_net_moment_muB": null}, "ground_state": {"method": "r²SCAN", "program": "dft", "energy_above_hull_meV_per_atom": 0, "magnetic_order": "none"}, "notes_on_the_results": {"notes": ["Relaxing moves the nearest atoms: 8 Hg by between 0.15 Å inwards and 0.01 Å outwards; 4 Sr by 0.01 Å inwards on average.", "A learned potential (PET-OMat) gave DFT its first guess, and found no other low minimum by pushing the atoms around this vacancy."]}, "run_times": {"this_property": ["The learned potential PET-OMat, relaxations of a supercell with a vacancy (47 atoms, 1 defect position): 20 s on 16 vCPUs (Intel Xeon).", "r²SCAN relaxation in a fixed cell, 2 runs (3×3×3 k-mesh): 78 s (47 atoms, 3 steps) and 2.2 min (48 atoms, 4 steps) on 16 vCPUs (Intel Xeon).", "r²SCAN single point, 2 runs (8 atoms): 10 s (162 k-points) and 22 s (900 k-points) on 4 vCPUs (Intel Xeon).", "r²SCAN single point, 2 runs (47 atoms): 63 s (3×3×3 k-mesh) and 3.6 min (150 k-points) on 16 vCPUs (Intel Xeon).", "Together these used 2.3 vCPU-hours.", "Its runs, timed or not, include those on the perfect crystal, but not any shared ones behind its element's energy."]}}